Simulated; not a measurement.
{"formula": "Ni5CuGa2", "space_group": "Pbam", "property": "Bader charges", "method": {"name": "r²SCAN, with Bader's analysis of the density", "program": "our DFT code", "known_error": "In our tests on over 100 crystals, our DFT code's and VASP's mean charges of an element differed by 0.01 e in the median, and by about 0.3 e at most, in perchlorates, where our DFT code's match a calculation with all the electrons."}, "notes": ["A Bader charge is not an oxidation state: in a salt it's usually smaller, and in an alloy it also counts how the atoms share the space.", "Our own script averages the atoms' charges, and gives any maximum of the density on a bond between two like atoms of a non-metal or metalloid to those atoms.", "Electrons between the atoms, as in an electride, count as an atom's unless the density has a maximum there."], "caution": "The crystal's structure or ground state is in some doubt; see the notes after the results.", "values": {"mean_charges_e": {"Ni": -0.17, "Cu": -0.05, "Ga": 0.44}, "mean_basin_volumes_Å3": {"Ni": 11.3, "Cu": 11.0, "Ga": 11.1}}, "structure": {"cell": {"a": 4.99, "b": 9.978, "c": 3.598}, "sites": [["Ni", "2a", 0, 0, 0], ["Ni", "4g", 0.0155, 0.2501, 0], ["Ni", "4h", 0.2392, 0.6236, 0.5], ["Cu", "2c", 0, 0.5, 0], ["Ga", "4h", 0.2345, 0.8714, 0.5]], "relaxed_in": "r²SCAN", "starting_structure": "a calculated one from the Alexandria database"}, "ground_state": {"method": "r²SCAN", "program": "our DFT code", "energy_above_hull_meV_per_atom": 13, "magnetic_order": "ferromagnetic"}, "notes_on_the_results": {"notes": ["The remaining notes are on the crystal's structure and ground state.", "DFT often gives a metal weak moments that the real one lacks, so this one's may not be real."]}, "run_times": {"this_property": ["Our DFT code, r²SCAN single point with Bader charges (16 atoms, 512 k-points, spin-polarised): 2.3 min on 16 vCPUs (Intel Xeon)."]}}